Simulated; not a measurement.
{"material": "PtGe₂ on H-terminated diamond(001)", "family": "contacts to diamond", "design": {"semiconductor": "diamond", "face": "(001)", "contact": "PtGe2", "termination": "H"}, "name": "PtGe₂ on H-terminated diamond(001)", "semiconductor": "diamond", "semiconductor_face": "(001)", "contact": "PtGe2", "contact_structure": "CaCl₂ type", "contact_space_group": "Pnnm", "spin": "none, so any magnetic order is left out", "terminating_element": "H", "segregated_element": null, "method": "Periodic cells of alternating semiconductor and contact, each with two interfaces and its own orientation of the contact, which takes the strain. The learned potential PET-MAD chose each cell's endings and arrangement. Our DFT code then relaxed all but the semiconductor's middle in r²SCAN (PAW, 480 eV). A barrier joins r²SCAN's Fermi level to the bulk's HSE06 band edges through the electrostatic potential in that middle, with spin–orbit coupling in the valence edge. It and the interface energy are means of the cell's two interfaces. The interface energy is against the bulk semiconductor and the strained contact, whose strain energy is the learned potential's, at the chemical potentials given, which are in the middle of any range that is left free, and against the pure element for any added atoms. That with no reservoir has each cell at the potentials that favour it least, of those that the two crystals allow. A relaxation has settled once its forces are under 0.12 eV/Å and the next step promises under 0.03 eV, or once they are under 0.35 eV/Å and two steps have gained under 0.03 eV.", "check_against_measurements": {"summary": "This method failed its comparison with measurements on such contacts. Against published hole barriers of 38 contacts on bare or terminated diamond, it was 0.62 eV off (root mean square), and 0.31 eV too high on average. The difference between two contacts or terminations was 0.66 eV off, which ties with the 0.67 eV of predicting none. Compounds and interface energies are unchecked. That comparison came before terminated faces were made to keep their order, and a rerun of most of those cases was no better. The calculated gap is 5.30 eV, against a measured 5.47 (as quoted by Baumann and Nemanich, Journal of Applied Physics 83, 2072, 1998). So these values are this method's, and aren't known to be a real contact's.", "properties": {}}, "notes": ["with one cell, the barrier is that of the arrangement found, and another search could give a different one", "every interface is clean and at 0 K; the search lets the outer 3 to 4 Å of each crystal mix, which for a reactive metal can take up most or all of the contact, as that may be only 11 Å thick", "the search is short and can miss the lowest arrangement, and the barriers have no image lowering or band bending", "the k-mesh is shifted to leave out the zone's centre, so states at a band's very edge aren't sampled; a negative barrier means that the Fermi level lies in the band, and its size is rough", "VASP supplied the band edges' small steps from the k-mesh to the true extrema, and the spin–orbit shift", "each face has one terminating atom for each of its outer atoms, and the search favoured arrangements that keep that layer on it under the contact"], "caution": "Some of these results are doubtful; see the notes after them.", "electron_barrier_eV": 4.95, "hole_barrier_eV": 0.35, "hse06_band_gap_eV": 5.3, "interface_energy_J_per_m2": 1.56, "interface_energy_with_no_reservoir_J_per_m2": 1.64, "values_are": "means over the cells", "cells_without_a_result": 0, "barrier_standard_error_eV": 0.14, "barrier_standard_error_is": "from the 0.14 eV by which such a contact's cells usually scatter", "chemical_potentials_against_the_elements_eV": {"C": 0.0, "Pt": -0.49, "Ge": -0.24}, "cells": [{"contact_face": "(010)", "contact_strains_percent": [6.2, -6.9], "area_angstrom2": 50.7, "formula": "C160H16Ge32Pt15", "electron_barrier_eV": 4.95, "hole_barrier_eV": 0.35, "interface_energy_J_per_m2": 1.56, "k_mesh": [6, 4, 1], "largest_force_eV_per_angstrom": 0.338, "relaxation_settled": true, "thickest_mixed_layer_angstrom": 0.0, "contact_atoms": 47, "contact_atoms_over_3.6_angstrom_from_the_semiconductors": 47, "structure_from_the_learned_potential": {"lattice_angstrom": [[2.518, 5.035, 0.0], [-7.553, 5.035, 0.0], [1.494, -4.38, 39.459]], "species": ["Ge", "Ge", "Ge", "Pt", "Pt", "Ge", "Pt", "Ge", "Ge", "Ge", "Ge", "H", "H", "H", "H", "H", "H", "H", "H", "C", "C", "C", "C", "C", "C", "C", "C", "C", "C", "C", "C", "C", "C", "C", "C", "C", "C", "C", "C", "C", "C", "C", "C", "C", "C", "C", "C", "C", "C", "C", "C", "C", "C", "C", "C", "C", "C", "C", "C", "C", "C", "C", "C", "C", "C", "C", "C", "C", "C", "C", "C", "C", "C", "C", "C", "C", "C", "C", "C", "C", "C", "C", "C", "C", "C", "C", "C", "C", "C", "C", "C", "C", "C", "C", "C", "C", "C", "C", "C", "C", "C", "C", "C", "C", "C", "C", "C", "C", "C", "C", "C", "C", "C", "C", "C", "C", "C", "C", "C", "C", "C", "C", "C", "C", "C", "C", "C", "C", "C", "C", "C", "C", "C", "C", "C", "C", "C", "C", "C", "C", "C", "C", "C", "C", "C", "C", "C", "C", "C", "C", "C", "C", "C", "C", "C", "C", "C", "C", "C", "C", "C", "C", "C", "C", "C", "C", "C", "C", "C", "C", "C", "C", "C", "C", "C", "C", "C", "C", "C", "H", "H", "H", "H", "H", "H", "H", "H", "Ge", "Ge", "Ge", "Pt", "Pt", "Pt", "Ge", "Ge", "Ge", "Ge", "Ge", "Ge", "Pt", "Pt", "Pt", "Ge", "Ge", "Ge", "Ge", "Ge", "Ge", "Pt", "Pt", "Pt", "Ge", "Ge", "Ge", "Ge", "Ge", "Ge", "Pt", "Pt", "Pt", "Ge", "Ge", "Ge"], "cartesian_positions_angstrom": [[-0.808, 2.636, -14.433], [-5.712, 5.373, -14.34], [-3.252, 4.235, -14.153], [-1.793, 6.231, -13.578], [-4.313, 7.717, -13.598], [1.243, 3.98, -13.035], [-0.53, 2.448, -12.009], [-4.842, 3.468, -12.218], [-5.848, 6.318, -12.036], [-2.02, 4.432, -11.653], [0.113, 5.977, -11.914], [-3.781, 5.058, -8.955], [-1.253, 5.047, -8.945], [-1.256, 2.485, -8.956], [-3.783, 7.539, -8.95], [1.248, 2.497, -8.945], [-1.257, 7.536, -8.95], [1.256, 5.057, -8.956], [-6.297, 5.053, -8.938], [-1.26, 2.064, -7.946], [-3.783, 5.486, -7.95], [-1.257, 5.481, -7.942], [-6.298, 7.103, -7.941], [-3.781, 7.104, -7.948], [-1.261, 7.101, -7.946], [1.256, 5.483, -7.95], [-6.298, 5.485, -7.936], [-0.008, 2.421, -7.13], [-2.522, 5.134, -7.138], [-2.519, 2.421, -7.135], [0.002, 5.128, -7.13], [-2.524, 7.456, -7.133], [-5.043, 7.461, -7.132], [-0.006, 0.095, -7.132], [-5.033, 5.132, -7.131], [-2.524, 3.779, -6.323], [-5.041, 8.812, -6.319], [-5.036, 3.778, -6.321], [-0.003, 3.774, -6.314], [0.002, 1.257, -6.142], [-5.039, 6.296, -6.144], [-2.519, 6.29, -6.147], [-0.001, 6.294, -6.146], [-3.782, 3.779, -5.389], [1.257, 3.778, -5.389], [-3.781, 8.814, -5.394], [-1.266, 3.776, -5.391], [-3.778, 6.292, -5.296], [-6.296, 6.294, -5.292], [-1.26, 1.258, -5.295], [-1.257, 6.296, -5.298], [-3.775, 2.526, -4.451], [-3.777, 5.026, -4.449], [1.256, 5.029, -4.447], [-1.26, 5.029, -4.451], [-3.776, 7.562, -4.454], [1.26, 2.527, -4.45], [-1.258, 2.526, -4.452], [-6.295, 5.026, -4.45], [-5.036, 7.553, -3.561], [-7.553, 5.036, -3.561], [-2.518, 5.036, -3.561], [-2.518, 7.553, -3.561], [-5.036, 5.036, -3.561], [0.0, 2.518, -3.561], [0.0, 5.036, -3.561], [-2.518, 2.518, -3.561], [-5.036, 8.812, -2.67], [0.0, 1.259, -2.67], [-2.518, 6.294, -2.67], [-5.036, 3.777, -2.67], [-5.036, 6.294, -2.67], [0.0, 3.777, -2.67], [0.0, 6.294, -2.67], [-2.518, 3.777, -2.67], [-3.777, 6.294, -1.78], [-3.777, 8.812, -1.78], [-1.259, 3.777, -1.78], [-1.259, 6.294, -1.78], [-3.777, 3.777, -1.78], [-6.294, 6.294, -1.78], [1.259, 3.777, -1.78], [-1.259, 1.259, -1.78], [-3.777, 7.553, -0.89], [-6.294, 5.036, -0.89], [-1.259, 5.036, -0.89], [-3.777, 2.518, -0.89], [-3.777, 5.036, -0.89], [-6.294, 7.553, -0.89], [1.259, 5.036, -0.89], [-1.259, 2.518, -0.89], [-2.518, 5.036, 0.0], [-2.518, 7.553, 0.0], [0.0, 2.518, 0.0], [0.0, 5.036, 0.0], [-2.518, 2.518, 0.0], [-5.036, 5.036, 0.0], [-5.036, 7.553, 0.0], [-7.553, 5.036, 0.0], [-2.518, 6.294, 0.89], [-5.036, 3.777, 0.89], [0.0, 3.777, 0.89], [0.0, 6.294, 0.89], [-2.518, 3.777, 0.89], [-5.036, 6.294, 0.89], [-5.036, 8.812, 0.89], [0.0, 1.259, 0.89], [-1.259, 3.777, 1.78], [-1.259, 6.294, 1.78], [-6.294, 6.294, 1.78], [1.259, 3.777, 1.78], [-1.259, 1.259, 1.78], [-3.777, 3.777, 1.78], [-3.777, 6.294, 1.78], [-3.777, 8.812, 1.78], [-1.259, 5.036, 2.67], [-1.259, 7.553, 2.67], [-6.294, 7.553, 2.67], [1.259, 5.036, 2.67], [-1.259, 2.518, 2.67], [-3.777, 5.036, 2.67], [-3.777, 7.553, 2.67], [-6.294, 5.036, 2.67], [0.0, 2.518, 3.561], [0.0, 5.036, 3.561], [-5.036, 5.036, 3.561], [-5.036, 7.553, 3.561], [-7.553, 5.036, 3.561], [-2.518, 2.518, 3.561], [-2.518, 5.036, 3.561], [-2.518, 7.553, 3.561], [-0.01, 1.245, 4.446], [-0.008, 6.282, 4.451], [-5.043, 3.791, 4.45], [-5.041, 8.825, 4.445], [-5.046, 6.281, 4.446], [-2.532, 6.279, 4.454], [-2.522, 3.79, 4.452], [-0.003, 3.79, 4.45], [-1.266, 1.244, 5.338], [-6.304, 6.286, 5.335], [-3.786, 8.828, 5.336], [1.257, 3.791, 5.341], [-3.784, 3.792, 5.336], [-1.268, 6.282, 5.337], [-3.792, 6.289, 5.34], [-1.261, 3.79, 5.34], [-1.266, 2.516, 6.178], [-3.788, 7.559, 6.18], [1.257, 2.519, 6.179], [-3.785, 2.52, 6.175], [-6.303, 5.04, 6.28], [1.249, 5.037, 6.284], [-3.786, 5.038, 6.275], [-1.273, 5.038, 6.274], [-5.041, 7.553, 7.035], [-2.524, 2.52, 7.024], [-0.007, 2.524, 7.028], [-2.526, 7.556, 7.024], [-7.56, 5.036, 7.212], [-2.531, 5.039, 7.202], [-0.015, 5.039, 7.201], [-5.041, 5.042, 7.21], [-5.05, 8.714, 8.021], [-0.006, 3.689, 8.014], [-2.524, 3.686, 8.01], [-0.004, 1.359, 8.018], [-0.014, 6.39, 8.01], [-2.528, 6.392, 8.012], [-5.046, 3.686, 8.018], [-5.054, 6.396, 8.027], [1.244, 3.334, 8.835], [-1.271, 6.751, 8.819], [-1.27, 1.711, 8.819], [-3.782, 3.331, 8.824], [-6.308, 6.756, 8.844], [-1.263, 3.33, 8.821], [-3.789, 8.358, 8.827], [-3.786, 6.742, 8.828], [-1.268, 1.272, 9.819], [-1.265, 6.323, 9.824], [1.246, 3.754, 9.845], [-3.788, 3.76, 9.828], [-1.243, 3.769, 9.819], [-3.792, 8.793, 9.829], [-3.78, 6.311, 9.832], [-6.31, 6.324, 9.845], [-1.043, 6.09, 12.504], [1.21, 4.544, 12.656], [-3.584, 7.973, 13.542], [-3.704, 3.288, 13.608], [-1.421, 1.834, 13.65], [-6.759, 5.308, 13.869], [-1.573, 4.334, 14.247], [0.772, 2.709, 14.412], [-4.367, 5.678, 14.347], [-4.125, 2.532, 15.907], [-1.563, 0.872, 15.966], [-6.649, 4.271, 16.119], [1.168, 3.486, 16.785], [-1.314, 5.158, 16.634], [-3.874, 6.801, 16.629], [-6.046, 6.132, 17.677], [-1.047, 2.74, 17.549], [-3.529, 4.394, 17.495], [1.478, 4.324, 19.132], [-0.993, 6.07, 18.947], [-3.579, 7.705, 19.024], [-6.376, 5.164, 19.951], [-1.3, 1.787, 19.849], [-3.886, 3.473, 19.788], [0.886, 2.574, 20.856], [-1.622, 4.252, 20.54], [-4.143, 5.914, 20.714], [-6.685, 4.25, 22.268], [-1.614, 0.888, 22.14], [-4.303, 2.468, 22.02], [1.164, 3.546, 23.182], [-1.318, 5.155, 22.797], [-3.898, 6.715, 23.154], [-6.098, 5.86, 24.257], [-1.212, 2.743, 23.76], [-3.594, 4.231, 23.642]]}, "structure_relaxed_in_r2scan": {"lattice_angstrom": [[2.518, 5.035, 0.0], [-7.553, 5.035, 0.0], [1.989, -4.504, 39.467]], "species": ["Ge", "Ge", "Ge", "Pt", "Pt", "Ge", "Pt", "Ge", "Ge", "Ge", "Ge", "H", "H", "H", "H", "H", "H", "H", "H", "C", "C", "C", "C", "C", "C", "C", "C", "C", "C", "C", "C", "C", "C", "C", "C", "C", "C", "C", "C", "C", "C", "C", "C", "C", "C", "C", "C", "C", "C", "C", "C", "C", "C", "C", "C", "C", "C", "C", "C", "C", "C", "C", "C", "C", "C", "C", "C", "C", "C", "C", "C", "C", "C", "C", "C", "C", "C", "C", "C", "C", "C", "C", "C", "C", "C", "C", "C", "C", "C", "C", "C", "C", "C", "C", "C", "C", "C", "C", "C", "C", "C", "C", "C", "C", "C", "C", "C", "C", "C", "C", "C", "C", "C", "C", "C", "C", "C", "C", "C", "C", "C", "C", "C", "C", "C", "C", "C", "C", "C", "C", "C", "C", "C", "C", "C", "C", "C", "C", "C", "C", "C", "C", "C", "C", "C", "C", "C", "C", "C", "C", "C", "C", "C", "C", "C", "C", "C", "C", "C", "C", "C", "C", "C", "C", "C", "C", "C", "C", "C", "C", "C", "C", "C", "C", "C", "C", "C", "C", "C", "H", "H", "H", "H", "H", "H", "H", "H", "Ge", "Ge", "Ge", "Pt", "Pt", "Pt", "Ge", "Ge", "Ge", "Ge", "Ge", "Ge", "Pt", "Pt", "Pt", "Ge", "Ge", "Ge", "Ge", "Ge", "Ge", "Pt", "Pt", "Pt", "Ge", "Ge", "Ge", "Ge", "Ge", "Ge", "Pt", "Pt", "Pt", "Ge", "Ge", "Ge"], "cartesian_positions_angstrom": [[-0.937, 2.618, -14.456], [-5.465, 5.224, -14.052], [-3.149, 4.115, -14.219], [-1.884, 6.248, -13.562], [-4.253, 7.906, -13.57], [1.16, 3.986, -13.029], [-0.487, 2.319, -12.082], [-4.648, 3.353, -12.14], [-5.702, 6.546, -11.904], [-2.067, 4.25, -11.716], [-0.005, 5.993, -11.939], [-3.783, 5.053, -8.952], [-1.254, 5.067, -8.944], [-1.262, 2.494, -8.955], [-3.776, 7.532, -8.952], [1.26, 2.502, -8.946], [-1.266, 7.538, -8.955], [1.252, 5.052, -8.949], [-6.296, 5.057, -8.951], [-1.255, 2.07, -7.946], [-3.78, 5.483, -7.946], [-1.26, 5.488, -7.934], [-6.292, 7.107, -7.941], [-3.773, 7.106, -7.944], [-1.258, 7.11, -7.948], [1.259, 5.481, -7.944], [-6.296, 5.484, -7.944], [0.002, 2.427, -7.132], [-2.522, 5.128, -7.133], [-2.516, 2.429, -7.136], [0.002, 5.127, -7.13], [-2.516, 7.464, -7.135], [-5.033, 7.462, -7.134], [-0.0, 0.089, -7.134], [-5.037, 5.127, -7.134], [-2.517, 3.779, -6.323], [-5.036, 8.812, -6.322], [-5.034, 3.778, -6.322], [0.0, 3.774, -6.321], [-0.001, 1.258, -6.145], [-5.036, 6.294, -6.144], [-2.517, 6.295, -6.144], [0.0, 6.299, -6.144], [-3.775, 3.78, -5.394], [1.259, 3.776, -5.392], [-3.776, 8.813, -5.394], [-1.26, 3.776, -5.393], [-3.777, 6.295, -5.295], [-6.295, 6.294, -5.292], [-1.26, 1.259, -5.294], [-1.257, 6.295, -5.294], [-3.776, 2.528, -4.453], [-3.777, 5.029, -4.451], [1.262, 5.027, -4.452], [-1.26, 5.027, -4.452], [-3.778, 7.562, -4.452], [1.257, 2.526, -4.451], [-1.257, 2.526, -4.451], [-6.294, 5.026, -4.451], [-5.036, 7.553, -3.561], [-7.553, 5.036, -3.561], [-2.518, 5.036, -3.561], [-2.518, 7.553, -3.561], [-5.036, 5.036, -3.561], [0.0, 2.518, -3.561], [0.0, 5.036, -3.561], [-2.518, 2.518, -3.561], [-5.036, 8.812, -2.67], [0.0, 1.259, -2.67], [-2.518, 6.294, -2.67], [-5.036, 3.777, -2.67], [-5.036, 6.294, -2.67], [0.0, 3.777, -2.67], [0.0, 6.294, -2.67], [-2.518, 3.777, -2.67], [-3.777, 6.294, -1.78], [-3.777, 8.812, -1.78], [-1.259, 3.777, -1.78], [-1.259, 6.294, -1.78], [-3.777, 3.777, -1.78], [-6.294, 6.294, -1.78], [1.259, 3.777, -1.78], [-1.259, 1.259, -1.78], [-3.777, 7.553, -0.89], [-6.294, 5.036, -0.89], [-1.259, 5.036, -0.89], [-3.777, 2.518, -0.89], [-3.777, 5.036, -0.89], [-6.294, 7.553, -0.89], [1.259, 5.036, -0.89], [-1.259, 2.518, -0.89], [-2.518, 5.036, 0.0], [-2.518, 7.553, 0.0], [0.0, 2.518, 0.0], [0.0, 5.036, 0.0], [-2.518, 2.518, 0.0], [-5.036, 5.036, 0.0], [-5.036, 7.553, 0.0], [-7.553, 5.036, 0.0], [-2.518, 6.294, 0.89], [-5.036, 3.777, 0.89], [0.0, 3.777, 0.89], [0.0, 6.294, 0.89], [-2.518, 3.777, 0.89], [-5.036, 6.294, 0.89], [-5.036, 8.812, 0.89], [0.0, 1.259, 0.89], [-1.259, 3.777, 1.78], [-1.259, 6.294, 1.78], [-6.294, 6.294, 1.78], [1.259, 3.777, 1.78], [-1.259, 1.259, 1.78], [-3.777, 3.777, 1.78], [-3.777, 6.294, 1.78], [-3.777, 8.812, 1.78], [-1.259, 5.036, 2.67], [-1.259, 7.553, 2.67], [-6.294, 7.553, 2.67], [1.259, 5.036, 2.67], [-1.259, 2.518, 2.67], [-3.777, 5.036, 2.67], [-3.777, 7.553, 2.67], [-6.294, 5.036, 2.67], [0.0, 2.518, 3.561], [0.0, 5.036, 3.561], [-5.036, 5.036, 3.561], [-5.036, 7.553, 3.561], [-7.553, 5.036, 3.561], [-2.518, 2.518, 3.561], [-2.518, 5.036, 3.561], [-2.518, 7.553, 3.561], [0.0, 1.245, 4.448], [0.001, 6.281, 4.452], [-5.036, 3.79, 4.449], [-5.035, 8.826, 4.448], [-5.035, 6.281, 4.449], [-2.514, 6.28, 4.454], [-2.519, 3.791, 4.455], [-0.0, 3.791, 4.451], [-1.257, 1.243, 5.34], [-6.294, 6.285, 5.338], [-3.777, 8.829, 5.34], [1.26, 3.79, 5.34], [-3.78, 3.794, 5.345], [-1.256, 6.283, 5.346], [-3.776, 6.283, 5.34], [-1.258, 3.795, 5.344], [-1.254, 2.518, 6.177], [-3.778, 7.556, 6.18], [1.262, 2.52, 6.181], [-3.776, 2.521, 6.183], [-6.297, 5.04, 6.29], [1.267, 5.035, 6.289], [-3.774, 5.04, 6.289], [-1.257, 5.037, 6.289], [-5.035, 7.556, 7.041], [-2.512, 2.519, 7.03], [0.003, 2.523, 7.035], [-2.519, 7.558, 7.032], [-7.551, 5.04, 7.229], [-2.516, 5.039, 7.219], [0.002, 5.037, 7.214], [-5.032, 5.037, 7.218], [-5.034, 8.724, 8.033], [0.0, 3.69, 8.025], [-2.517, 3.685, 8.021], [0.002, 1.359, 8.028], [0.01, 6.387, 8.018], [-2.514, 6.393, 8.021], [-5.037, 3.686, 8.025], [-5.033, 6.386, 8.031], [1.257, 3.337, 8.837], [-1.251, 6.741, 8.825], [-1.258, 1.707, 8.839], [-3.777, 3.329, 8.833], [-6.294, 6.749, 8.841], [-1.259, 3.329, 8.833], [-3.774, 8.367, 8.842], [-3.77, 6.743, 8.838], [-1.265, 1.28, 9.846], [-1.255, 6.31, 9.831], [1.253, 3.763, 9.844], [-3.784, 3.756, 9.84], [-1.26, 3.756, 9.841], [-3.774, 8.796, 9.848], [-3.769, 6.319, 9.846], [-6.294, 6.321, 9.848], [-1.014, 6.0, 12.686], [1.381, 4.478, 12.663], [-3.581, 7.921, 13.52], [-3.705, 3.222, 13.644], [-1.388, 1.749, 13.685], [-6.648, 5.324, 13.771], [-1.625, 4.274, 14.362], [0.81, 2.713, 14.331], [-4.289, 5.699, 14.341], [-4.16, 2.579, 15.964], [-1.646, 0.95, 15.97], [-6.706, 4.302, 16.016], [1.129, 3.559, 16.711], [-1.359, 5.196, 16.714], [-3.882, 6.808, 16.634], [-6.09, 6.172, 17.58], [-1.052, 2.782, 17.576], [-3.567, 4.425, 17.546], [1.429, 4.417, 19.071], [-1.104, 6.082, 19.064], [-3.619, 7.723, 19.022], [-6.415, 5.174, 19.864], [-1.396, 1.833, 19.845], [-3.941, 3.511, 19.861], [0.803, 2.62, 20.688], [-1.731, 4.285, 20.678], [-4.229, 5.96, 20.685], [-6.708, 4.185, 22.168], [-1.723, 0.957, 22.144], [-4.313, 2.55, 22.181], [1.114, 3.664, 22.928], [-1.387, 5.178, 22.987], [-3.932, 6.691, 23.061], [-5.917, 5.635, 24.24], [-0.948, 2.621, 23.815], [-3.558, 4.275, 23.848]]}}], "notes_on_the_results": {"notes": ["at hole barriers under 0.59 eV the Fermi level is inside r²SCAN's own valence band, whose holes may hold the barrier up", "the search could add or remove atoms at the chemical potentials given, as if from a reservoir, and the interface energy includes what that gained; had the two crystals been their only source, with pure elements left over, the same cells would give 1.64 J/m², or less if those elements reacted in turn"]}, "run_times": ["structure search with the learned potential PET-MAD (223 atoms): 1,653 s on 16 vCPUs (AMD EPYC).", "r²SCAN relaxation in our DFT code (223 atoms): 641 s on 16 vCPUs (AMD EPYC).", "r²SCAN single point in our DFT code (223 atoms): 947 s on 16 vCPUs (AMD EPYC)."]}